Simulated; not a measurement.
{"material": "amorphous SiO₂/largely crystalline HfO₂ with an oxide layer of 50% Ce and 50% Ti", "family": "dipole layers between amorphous silica and largely crystalline hafnia", "design": {"dopant": "Ti", "codopant": "Ce", "share": 50}, "added_cations_1e14_per_cm2": {"Ce": 3.63, "Ti": 3.63}, "method": "Learned potentials made this structure. NEP89 quenched the two films, and PET-MAD relaxed them, and then, with every mass set to 25 u, melted the middle of the stack at 5000 K, held it at 3200 K for 4.5 ps, cooled it to 1400 K in 9 ps and then to 100 K, and relaxed it. r²SCAN at 500 eV (PAW, Γ point, dipole correction) then relaxed it for up to 12 steps, towards 0.12 eV/Å. Atoms tagged 0 stayed where the potentials put them, and those tagged 2 moved as one body. The undoped stacks' and crystalline oxides' values were calculated beforehand in the DFT code, with the same PAW files. A threshold shift is the vacuum step of a blank, which is the same stack with a layer of HfO₂, less this stack's.", "check_against_measurements": "This method missed its check: for six elements, differences between mean shifts were 0.32 V off, where 0.25 was allowed and predicting no change gives 0.44. That supports a large change's direction, and not its size. The other quantities are unchecked. No measured shift was compared for Ce. Measured with Ti alone, in other stacks: about +0.25 V for 1 nm of its oxide (Maeng et al., Applied Physics Letters 96, 082905, 2010).", "limits": "There is no silicon channel, gate metal or fixed charge, and the layer was put at the interface by hand. The potentials have no explicit long-range electrostatics. PET-MAD's energies favour large dipoles more than r²SCAN's do, so it probably exaggerates differences between layers. The slab's free faces can set its gap. The melt's height is fixed by an assumed volume for each oxide, which the added thickness mostly repeats.", "note": "This is one small glass. Its step scatters from glass to glass by 0.6 to 1.2 V, depending on the layer, so only the mean of many is a prediction. A state's shares are as the DFT code divides it among the atoms, and another division would give other shares.", "zero_of_the_shifts": "The blank only adds HfO₂ to HfO₂, which should shift nothing, yet its vacuum step lies 0.26 ± 0.05 V from that of the stack with no layer, for an unknown cause. So the zero of these shifts is unsure by about that much, and those from the blank were mostly more negative than the measured ones.", "threshold_shift_of_all_cells_V": {"mean": -0.348, "standard_error": 0.055, "cells": 124, "mean_from_the_stack_with_no_layer": -0.085}, "r2SCAN": {"vacuum_step_hafnia_less_silica_eV": -1.431, "slab_gap_eV": 1.731, "highest_filled_state_shares": {"O": 0.95, "Si": 0.0, "Hf": 0.05, "Ti": 0.0, "Ce": 0.0}, "lowest_empty_state_shares": {"O": 0.03, "Si": 0.0, "Hf": 0.0, "Ti": 0.0, "Ce": 0.96}, "threshold_shift_V": 0.377, "largest_force_left_eV_per_angstrom": 0.074, "dopants": {"Ce": {"effective_coordination_number": 4.8, "oxygen_bond_angstrom": 2.218, "share_of_its_oxygens_on_Si": 0.5, "share_of_its_oxygens_on_Hf": 0.4}, "Ti": {"effective_coordination_number": 4.64, "oxygen_bond_angstrom": 1.907, "share_of_its_oxygens_on_Si": 0.11, "share_of_its_oxygens_on_Hf": 0.72}}, "Si_O_Si_bridges": 42, "oxygens_on_one_Si": 12, "O_O_bonds": 0}, "structure_from_the_learned_potentials": {"cell_angstrom": [10.5, 10.5, 29.0], "elements": "O Si O O O Si Si Si Si O O Si O O Si O O Si O O O Si O O O O O Si Si Si O O O O O Si O Si O Si O O O Si Si O O O Si Si O O Si O Si O O O O O O Si O O Si O O O O O O Si Hf O O Hf O Hf O Hf O O Hf O Hf O O O O O Hf Hf Hf O O Hf O O O Hf O Hf O Hf O O O O Hf Hf Hf Hf O Hf O O O Hf O O O O O Hf O Hf O O O O Hf O O O O Hf O O O O O Hf O O O Ti Ce O O O Ce O O Ce O Ti O O Ce O O O Ti O O O O Ti", "tags": "000101101000011110101101111000110100010111000001100111101000011001010111222211211122221111112221221122221111221112222112212122111112211121222211111111111111111111111111", "positions_angstrom": [[9.705, 2.914, 5.17], [5.353, 4.503, 6.581], [2.316, 9.972, 5.695], [6.19, 3.591, 10.474], [0.91, 6.389, 7.511], [7.804, 9.859, 15.655], [4.575, 8.923, 13.157], [0.956, 6.766, 5.912], [0.079, 8.112, 10.388], [6.154, 0.969, 7.777], [7.594, 1.298, 5.608], [10.492, 2.656, 8.321], [0.578, 3.699, 7.225], [7.327, 8.584, 10.031], [4.956, 2.607, 10.957], [1.393, 7.418, 9.714], [1.922, 10.399, 10.488], [9.18, 1.547, 5.947], [5.223, 9.932, 9.849], [6.654, 5.392, 6.202], [8.243, 0.05, 14.24], [1.755, 9.687, 11.977], [1.204, 1.643, 8.699], [1.32, 0.09, 13.262], [6.481, 0.045, 16.407], [5.566, 1.842, 12.223], [9.854, 1.631, 11.777], [7.882, 5.614, 7.207], [3.874, 9.891, 6.232], [2.011, 6.292, 8.697], [1.122, 3.779, 11.668], [6.653, 6.136, 10.0], [5.508, 2.968, 6.064], [4.101, 6.334, 18.135], [10.183, 0.298, 5.597], [0.75, 9.684, 6.16], [4.953, 0.424, 5.529], [7.83, 7.189, 9.522], [9.308, 1.839, 7.545], [3.918, 5.817, 13.476], [10.157, 9.614, 9.851], [3.659, 3.467, 11.329], [0.666, 5.363, 5.088], [6.073, 1.426, 6.211], [3.725, 6.947, 6.394], [9.153, 5.271, 6.363], [5.13, 4.514, 8.202], [2.288, 5.004, 9.634], [2.467, 4.511, 11.189], [10.303, 4.247, 5.904], [4.221, 5.457, 5.937], [9.957, 3.32, 9.711], [0.894, 0.033, 9.205], [7.464, 0.39, 10.996], [6.344, 4.682, 9.32], [3.804, 10.355, 7.796], [0.964, 3.824, 18.351], [2.442, 7.147, 5.458], [4.506, 8.368, 6.157], [0.769, 9.697, 7.794], [0.193, 8.203, 5.695], [6.463, 9.655, 10.822], [5.9, 9.162, 12.27], [7.91, 7.113, 7.858], [4.909, 0.551, 8.746], [3.217, 5.658, 14.944], [7.689, 4.542, 8.428], [4.467, 1.83, 9.609], [3.37, 6.848, 7.99], [6.019, 5.324, 16.632], [9.329, 7.067, 10.191], [10.168, 3.154, 11.342], [0.9, 6.566, 23.473], [0.892, 2.564, 21.905], [0.9, 5.089, 22.089], [4.398, 1.312, 23.485], [9.226, 10.181, 16.471], [9.547, 10.326, 18.584], [2.65, 5.416, 23.905], [0.824, 2.376, 19.771], [0.89, 9.17, 18.287], [9.651, 1.225, 20.088], [6.148, 3.976, 22.379], [6.15, 0.164, 23.912], [0.896, 1.309, 23.485], [7.896, 10.343, 22.091], [8.317, 6.571, 17.866], [4.808, 8.82, 18.007], [2.742, 8.972, 20.067], [2.556, 0.374, 16.398], [2.633, 5.024, 18.789], [4.387, 2.304, 19.758], [7.898, 6.565, 23.476], [4.395, 7.813, 21.898], [0.898, 10.344, 22.084], [4.558, 0.75, 15.969], [2.647, 2.606, 23.86], [7.893, 2.566, 21.9], [6.083, 1.2, 20.093], [7.856, 2.471, 19.799], [6.151, 7.855, 23.853], [7.897, 1.314, 23.483], [4.399, 10.34, 22.096], [2.648, 3.974, 22.384], [9.621, 3.737, 20.169], [3.248, 9.151, 12.298], [2.567, 1.205, 19.671], [10.293, 2.609, 14.79], [6.148, 9.227, 22.381], [9.647, 9.23, 22.369], [6.237, 10.302, 18.616], [6.137, 4.094, 14.978], [4.948, 2.546, 15.451], [4.399, 6.56, 23.48], [2.642, 7.858, 23.85], [9.64, 2.61, 23.861], [7.894, 7.815, 21.89], [0.963, 7.687, 19.733], [4.379, 3.827, 18.384], [9.649, 5.42, 23.903], [4.397, 5.089, 22.09], [4.528, 0.952, 18.043], [9.648, 7.861, 23.84], [4.371, 7.705, 19.721], [4.395, 2.562, 21.9], [2.647, 9.226, 22.375], [2.652, 3.654, 20.305], [2.62, 6.431, 20.187], [1.068, 6.312, 18.084], [6.088, 8.923, 20.254], [7.971, 7.564, 19.726], [9.649, 0.166, 23.901], [6.148, 5.414, 23.904], [9.685, 8.959, 20.22], [4.56, 7.34, 13.629], [9.696, 5.035, 18.417], [2.644, 0.164, 23.904], [6.216, 6.385, 19.612], [7.898, 5.093, 22.088], [0.9, 7.815, 21.887], [6.145, 2.606, 23.854], [9.646, 3.978, 22.384], [9.902, 7.606, 15.532], [9.766, 5.075, 16.331], [9.728, 6.448, 19.928], [9.363, 4.263, 14.257], [7.775, 1.647, 12.617], [4.609, 9.711, 14.581], [2.898, 5.717, 12.218], [7.873, 5.482, 14.666], [4.546, 7.47, 16.191], [9.079, 3.891, 12.356], [7.754, 4.02, 18.376], [0.229, 0.682, 14.959], [5.18, 4.823, 13.437], [6.028, 4.897, 18.494], [7.338, 8.266, 15.646], [0.669, 1.119, 18.038], [1.091, 6.356, 15.592], [6.086, 3.71, 20.217], [2.659, 7.93, 16.158], [7.88, 9.067, 18.435], [8.413, 6.715, 15.979], [0.656, 8.46, 11.889], [7.882, 1.106, 18.344], [7.644, 2.964, 14.412], [0.254, 5.328, 13.937], [2.203, 0.033, 18.181]]}, "structure_after_r2SCAN": {"cell_angstrom": [10.5, 10.5, 29.0], "elements": "O Si O O O Si Si Si Si O O Si O O Si O O Si O O O Si O O O O O Si Si Si O O O O O Si O Si O Si O O O Si Si O O O Si Si O O Si O Si O O O O O O Si O O Si O O O O O O Si Hf O O Hf O Hf O Hf O O Hf O Hf O O O O O Hf Hf Hf O O Hf O O O Hf O Hf O Hf O O O O Hf Hf Hf Hf O Hf O O O Hf O O O O O Hf O Hf O O O O Hf O O O O Hf O O O O O Hf O O O Ti Ce O O O Ce O O Ce O Ti O O Ce O O O Ti O O O O Ti", "tags": "000101101000011110101101111000110100010111000001100111101000011001010111222211211122221111112221221122221111221112222112212122111112211121222211111111111111111111111111", "positions_angstrom": [[9.705, 2.914, 5.17], [5.353, 4.503, 6.581], [2.316, 9.972, 5.695], [6.129, 3.605, 10.471], [0.91, 6.389, 7.511], [7.748, 10.233, 15.249], [4.721, 9.1, 12.913], [0.956, 6.766, 5.912], [0.125, 8.142, 10.399], [6.154, 0.969, 7.777], [7.594, 1.298, 5.608], [10.492, 2.656, 8.321], [0.578, 3.699, 7.225], [7.446, 8.68, 9.952], [4.827, 2.64, 10.864], [1.417, 7.416, 9.723], [2.028, 10.411, 10.346], [9.18, 1.547, 5.947], [5.288, 9.96, 9.834], [6.654, 5.392, 6.202], [8.156, 0.386, 13.799], [1.916, 9.736, 11.833], [1.204, 1.643, 8.699], [1.578, 0.224, 13.063], [6.454, 0.468, 15.959], [5.381, 1.807, 12.114], [9.968, 1.779, 12.016], [7.882, 5.614, 7.207], [3.874, 9.891, 6.232], [2.011, 6.292, 8.697], [1.098, 3.919, 11.673], [6.682, 6.174, 9.994], [5.508, 2.968, 6.064], [3.98, 6.851, 17.67], [10.183, 0.298, 5.597], [0.75, 9.684, 6.16], [4.953, 0.424, 5.529], [7.871, 7.23, 9.515], [9.308, 1.839, 7.545], [3.957, 6.036, 13.217], [10.205, 9.656, 9.884], [3.577, 3.52, 11.285], [0.666, 5.363, 5.088], [6.073, 1.426, 6.211], [3.725, 6.947, 6.394], [9.153, 5.271, 6.363], [5.13, 4.514, 8.202], [2.236, 4.953, 9.543], [2.431, 4.602, 11.118], [10.303, 4.247, 5.904], [4.221, 5.457, 5.937], [9.95, 3.263, 9.721], [0.923, 0.045, 9.163], [7.509, 0.646, 10.763], [6.344, 4.716, 9.318], [3.804, 10.355, 7.796], [0.92, 4.252, 17.859], [2.442, 7.147, 5.458], [4.506, 8.368, 6.157], [0.769, 9.697, 7.794], [0.193, 8.203, 5.695], [6.627, 9.81, 10.703], [6.123, 9.34, 12.174], [7.91, 7.113, 7.858], [4.909, 0.551, 8.746], [3.236, 5.927, 14.671], [7.689, 4.542, 8.428], [4.386, 1.855, 9.527], [3.37, 6.848, 7.99], [5.962, 5.811, 16.22], [9.362, 7.105, 10.216], [10.174, 3.257, 11.342], [0.843, 7.022, 22.982], [0.834, 3.02, 21.414], [0.843, 5.546, 21.598], [4.341, 1.768, 22.994], [9.185, 10.589, 15.987], [9.502, 10.773, 18.097], [2.592, 5.872, 23.414], [0.797, 2.804, 19.283], [0.794, 9.554, 17.794], [9.597, 1.674, 19.617], [6.09, 4.432, 21.888], [6.093, 0.62, 23.42], [0.839, 1.765, 22.994], [7.839, 10.799, 21.6], [8.272, 6.995, 17.409], [4.695, 9.34, 17.544], [2.657, 9.446, 19.561], [2.592, 0.703, 16.068], [2.57, 5.473, 18.308], [4.361, 2.772, 19.271], [7.841, 7.021, 22.984], [4.337, 8.269, 21.406], [0.841, 10.8, 21.592], [4.518, 1.121, 15.568], [2.59, 3.062, 23.368], [7.836, 3.022, 21.408], [6.066, 1.663, 19.667], [7.829, 2.901, 19.322], [6.093, 8.311, 23.362], [7.84, 1.77, 22.992], [4.342, 10.796, 21.605], [2.591, 4.43, 21.892], [9.58, 4.187, 19.678], [3.419, 9.197, 12.01], [2.566, 1.656, 19.195], [10.284, 3.026, 14.53], [6.09, 9.683, 21.89], [9.59, 9.686, 21.878], [6.205, 10.778, 18.177], [6.097, 4.446, 14.702], [4.864, 2.921, 15.042], [4.341, 7.016, 22.989], [2.584, 8.314, 23.359], [9.583, 3.066, 23.37], [7.836, 8.271, 21.399], [0.872, 8.108, 19.251], [4.349, 4.334, 17.924], [9.592, 5.877, 23.412], [4.34, 5.545, 21.599], [4.628, 1.521, 17.576], [9.591, 8.317, 23.349], [4.29, 8.188, 19.25], [4.337, 3.018, 21.409], [2.589, 9.682, 21.884], [2.6, 4.106, 19.809], [2.543, 6.884, 19.708], [0.976, 6.738, 17.607], [6.025, 9.378, 19.768], [7.92, 8.026, 19.246], [9.592, 0.622, 23.41], [6.091, 5.87, 23.412], [9.615, 9.407, 19.731], [4.698, 7.514, 13.369], [9.659, 5.468, 17.967], [2.586, 0.62, 23.413], [6.146, 6.864, 19.127], [7.84, 5.549, 21.597], [0.843, 8.271, 21.395], [6.088, 3.063, 23.363], [9.589, 4.434, 21.893], [9.803, 7.993, 15.033], [9.682, 5.449, 15.873], [9.661, 6.885, 19.474], [9.304, 4.622, 14.032], [7.561, 2.034, 12.352], [4.616, 9.923, 14.3], [2.908, 5.905, 11.986], [7.784, 5.848, 14.246], [4.493, 7.879, 15.81], [8.969, 4.056, 12.093], [7.71, 4.441, 17.887], [0.021, 1.068, 14.231], [5.188, 5.019, 13.082], [6.023, 5.344, 18.079], [7.246, 8.657, 15.229], [0.636, 1.52, 17.62], [1.042, 6.79, 15.091], [6.052, 4.18, 19.738], [2.533, 8.302, 15.556], [7.822, 9.505, 17.943], [8.322, 7.115, 15.522], [0.78, 8.53, 11.875], [7.843, 1.55, 17.864], [7.6, 3.277, 14.202], [0.147, 5.68, 13.512], [2.13, 0.397, 17.788]]}, "run_times": ["melt and quench of 2 cells with the learned potential PET-MAD, 64 runs (168 atoms): 2,435 to 5,540 s each on 4 vCPUs (AMD EPYC, Intel Xeon).", "r²SCAN relaxation, 128 runs (168 atoms): 388 to 6,854 s each on 16 vCPUs (AMD EPYC, Intel Xeon).", "HSE06 single point, 3 runs (168 atoms): 588 to 840 s each on 16 vCPUs (AMD EPYC)."]}